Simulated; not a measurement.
{"property": "core-level binding energies and their shifts (XPS)", "surface": "Mo(110), with half a layer of O in threefold hollows (2×1)", "species": "imidazole (imidazole), after a reaction on the surface. It is split into C3H3N2 (bonded to the surface's Mo) and H (bonded to the surface's Mo). Within the adsorbate 1 C–H bond opened.", "structure_from": "r²SCAN+rVV10 in our DFT code relaxed it, after a search with a learned potential. That search was for the whole adsorbate and met this product on the way, so other products may lie lower, and the barrier to it wasn't calculated. In that functional it lies at -2.15 eV from the clean slab and the free adsorbate.", "series": ["Core levels of the products of the adsorption of aromatic rings on Mo(110), with half a layer of O in threefold hollows (2×1), changing the ring", "Core levels of the products of the adsorption of imidazole on metals with adsorbed O, changing the metal, with its usual cover of O", "Core levels of the products of the adsorption of imidazole on the metals, nitrides and oxides that meet in selective deposition, changing the surface"], "slab": "The slab was cut from the bulk crystal, with 4 atomic layers. The lowest 2 are held at the bulk's places. Here its cell has 64 Mo, 8 O, 3 C, 2 N and 4 H in all, on 1.12 nm², which makes 0.89 of the added species per nm². The pattern of O is borrowed from W(110).", "definition": "A binding energy is the energy that takes one electron out of that atom's core shell, with the other electrons relaxed and the nuclei held, as in the main line of an X-ray photoelectron spectrum (XPS). It counts from the Fermi level. For a shift from a gas, the clean face's work function is added. A shift is this line less the other, so that a positive one is a higher binding energy. Its initial-state part is the change in the depth of the shell's Kohn–Sham level without a hole, and its final-state part is the rest, which is negative where the hole is better screened. Satellites, multiplets and vibrations are left out.", "method": "Plane-wave PAW DFT in VASP 6.6.1, in r²SCAN, RPBE and PBEsol, all on that one structure, with a cutoff of 450 eV, real-space projectors, Gaussian smearing of 0.15 eV, a Γ-centred 3×3 mesh, and the Coulomb kernel cut off across the vacuum. The PAW files are Mo_sv, O, C, N_GW and H. Each energy is the difference of two self-consistent total energies, with and without the hole (ΔSCF). The hole is spherical and has no spin, and the rest of the core is frozen. The runs have no spin. The electron goes to the Fermi level. Our own classical correction, for a charge and its mirror image with the calculated dipole, takes out the repulsion of the hole's periodic images. Charges are Bader's, from critic2, and count the hole's own. They're only a rough guide to a shift, since a hole makes its atom's basin swell, and the border between two atoms of one element moves easily. So a species' gain of Bader electrons overstates what the hole draws from the slab, most of all where its atom is bonded to the surface. A bond here is a distance within about 0.4 Å of the sum of two covalent radii.", "scale": "The calculation gives only differences, so each functional is made to match one measured line of each element, which no shift depends on: N 1s at 405.52 eV in NH3 gas (as given by Jana and Herbert, 2023); C 1s at 290.84 eV in CH4 gas (as given by Wang and Chong, 2025); Mo 3d5/2 at 227.9 eV from the Fermi level in molybdenum (as given by the X-Ray Data Booklet).", "known_errors": "Our lab check was on faces of metals, clean and with atoms or small molecules. r²SCAN missed 19 measured shifts of the substrate's own top atoms by 0.07 eV on average, or 20% of their mean size (RPBE by 0.06 eV and PBEsol by 0.06 eV), and by 0.1 at most, and had the right sign in 15 of the 15 of 0.2 eV or more. It missed 34 binding energies by 0.20 eV on average, or 0.05% (RPBE by 0.26 eV and PBEsol by 0.27 eV), and by 0.7 at most. In a change of those from one species or surface to another it missed by 0.29 eV, or 23% of the changes' mean size. That met our own marks. It had no case like this one, with such a species on this sort of substrate, so these values' errors may be larger. On the molecules by which we chose the PAW files, r²SCAN's shifts differed on average from those of all-electron PySCF, whose whole core relaxes, by 0.04 eV for N (1%; 8 molecules; 0.02 eV in the final-state part alone), 0.05 eV for C (1%; 10 molecules; 0.03 eV in the final-state part alone) and 0.17 eV for Mo (3%; 4 molecules; 0.04 eV in the final-state part alone). In tests on Al, Cu or Ru, a line moved by 0.02 eV on average and 0.07 at most with the holes twice as far apart, at the same coverage (6 holes, in PBEsol); by 0.01 eV on average and 0.02 at most with a finer k-mesh (6 holes, in PBEsol); by 0.04 eV on average and 0.14 at most with a cutoff of 600 eV and exact projectors (6 holes, in r²SCAN). At the top of a tall species the holes' distance moved one by 0.11 eV. No thicker slab of a metal was tested. No shift of a surface species from a free molecule was checked against measurements, and such a one also has the error of the face's vacuum level. The lines are for this coverage, and include the field of the species in the other cells. In three PBEsol tests outside metals, a quarter of the coverage moved a line by 0.14 to 0.37 eV, or 14 to 27% of the species' change to the vacuum level. A line also depends on its structure: bonds 0.02 Å shorter moved one molecule's Hf 4f by 0.22 eV.", "substrate": {"about": "Its own lines are of a hole in a supercell of 64 atoms of the bulk crystal, at the slab's calculated lattice. The scales' crystals have lattices of their own, so even a pure metal's line can differ a little from the one that sets its scale.", "binding_energy_eV": {"Mo 3d5/2": {"r²SCAN": 227.9, "RPBE": 227.9, "PBEsol": 227.9}}, "clean_face's_work_function_eV": {"r²SCAN": 5.09, "RPBE": 4.9, "PBEsol": 5.16}, "work_function_with_the_species_in_r²SCAN_eV": 4.07}, "lines": [{"line": "N 1s", "atom": "N1", "which_is": "N in C3H3N2, bonded to 2 C, and to 2 Mo of the surface", "atoms_like_it_with_itself": 1, "bond_lengths_ang": {"C": [1.36, 1.39], "surface Mo": [2.17, 2.31]}, "height_over_the_clean_face's_outermost_heavy_atom_ang": 0.7, "binding_energy_eV": {"r²SCAN": 399.03, "RPBE": 399.07, "PBEsol": 399.23}, "shifts": [{"from": "free imidazole's N bonded to 2 C", "eV": {"r²SCAN": -0.2, "RPBE": -0.28, "PBEsol": -0.06}, "initial-state_part_in_r²SCAN_eV": 2.97, "final-state_part_in_r²SCAN_eV": -3.17}], "in_r²SCAN": {"bader_charge_without_and_with_the_hole_e": [-1.37, -1.24], "species'_gain_of_bader_electrons_with_the_hole": 0.67, "correction_for_the_hole's_images_already_included_eV": -0.02}}, {"line": "C 1s", "atom": "C2", "which_is": "C in C3H3N2, bonded to 2 N, and to 2 Mo of the surface", "atoms_like_it_with_itself": 1, "bond_lengths_ang": {"N": [1.35, 1.36], "surface Mo": [2.13, 2.51]}, "height_over_the_clean_face's_outermost_heavy_atom_ang": 0.7, "binding_energy_eV": {"r²SCAN": 285.15, "RPBE": 285.15, "PBEsol": 285.32}, "shifts": [{"from": "free imidazole's C bonded to H and 2 N", "eV": {"r²SCAN": -1.68, "RPBE": -1.72, "PBEsol": -1.48}, "initial-state_part_in_r²SCAN_eV": 1.5, "final-state_part_in_r²SCAN_eV": -3.18}], "in_r²SCAN": {"bader_charge_without_and_with_the_hole_e": [0.76, -0.22], "species'_gain_of_bader_electrons_with_the_hole": 0.78, "correction_for_the_hole's_images_already_included_eV": -0.01}}, {"line": "N 1s", "atom": "N3", "which_is": "N in C3H3N2, bonded to H and 2 C", "atoms_like_it_with_itself": 1, "bond_lengths_ang": {"H": [1.01], "C": [1.35, 1.38]}, "height_over_the_clean_face's_outermost_heavy_atom_ang": 2.0, "binding_energy_eV": {"r²SCAN": 400.15, "RPBE": 400.14, "PBEsol": 400.19}, "shifts": [{"from": "free imidazole's N bonded to H and 2 C", "eV": {"r²SCAN": -1.49, "RPBE": -1.59, "PBEsol": -1.45}, "initial-state_part_in_r²SCAN_eV": 1.2, "final-state_part_in_r²SCAN_eV": -2.69}], "in_r²SCAN": {"bader_charge_without_and_with_the_hole_e": [-1.36, -1.28], "species'_gain_of_bader_electrons_with_the_hole": 0.64, "correction_for_the_hole's_images_already_included_eV": -0.04}}, {"line": "C 1s", "atom": "C4", "which_is": "C in C3H3N2, bonded to H, C and N", "atoms_like_it_with_itself": 2, "bond_lengths_ang": {"H": [1.08], "C": [1.36], "N": [1.39]}, "height_over_the_clean_face's_outermost_heavy_atom_ang": 2.0, "binding_energy_eV": {"r²SCAN": 285.15, "RPBE": 285.13, "PBEsol": 285.19}, "shifts": [{"from": "free imidazole's C bonded to H, C and N (the one at 290.84 eV in r²SCAN, 1.37 and 1.37 Å from its heavy neighbours)", "eV": {"r²SCAN": -0.59, "RPBE": -0.71, "PBEsol": -0.58}, "initial-state_part_in_r²SCAN_eV": 1.9, "final-state_part_in_r²SCAN_eV": -2.49}], "in_r²SCAN": {"bader_charge_without_and_with_the_hole_e": [0.45, -0.82], "species'_gain_of_bader_electrons_with_the_hole": 0.59, "range_of_the_like_atoms'_initial-state_shifts_from_this_one_eV": [0.0, 0.35], "correction_for_the_hole's_images_already_included_eV": -0.06}}, {"line": "Mo 3d5/2", "atom": "Mo5", "which_is": "surface Mo bonded to O and 10 Mo, and to N and C of the species", "atoms_like_it_with_itself": 1, "bond_lengths_ang": {"O": [2.08], "Mo": "2.64 to 3.19", "species N": [2.31], "species C": [2.51]}, "height_over_the_clean_face's_outermost_heavy_atom_ang": -1.1, "binding_energy_eV": {"r²SCAN": 228.24, "RPBE": 228.19, "PBEsol": 228.19}, "shifts": [{"from": "the substrate's own line", "eV": {"r²SCAN": 0.34, "RPBE": 0.29, "PBEsol": 0.29}, "initial-state_part_in_r²SCAN_eV": 0.49, "final-state_part_in_r²SCAN_eV": -0.15}], "in_r²SCAN": {"bader_charge_without_and_with_the_hole_e": [0.57, 0.13], "correction_for_the_hole's_images_already_included_eV": 0.0}}, {"line": "Mo 3d5/2", "atom": "Mo6", "which_is": "surface Mo bonded to H, O and 10 Mo", "atoms_like_it_with_itself": 1, "bond_lengths_ang": {"H": [1.98], "O": [2.04], "Mo": "2.60 to 3.22"}, "height_over_the_clean_face's_outermost_heavy_atom_ang": -1.2, "binding_energy_eV": {"r²SCAN": 228.07, "RPBE": 228.02, "PBEsol": 228.0}, "shifts": [{"from": "the substrate's own line", "eV": {"r²SCAN": 0.17, "RPBE": 0.12, "PBEsol": 0.11}, "initial-state_part_in_r²SCAN_eV": 0.26, "final-state_part_in_r²SCAN_eV": -0.09}], "in_r²SCAN": {"bader_charge_without_and_with_the_hole_e": [0.46, 0.0], "correction_for_the_hole's_images_already_included_eV": 0.0}}, {"line": "Mo 3d5/2", "atom": "Mo7", "which_is": "surface Mo bonded to H, O and 10 Mo, and to C of the species", "atoms_like_it_with_itself": 1, "bond_lengths_ang": {"H": [1.84], "O": [2.15], "Mo": "2.64 to 3.24", "species C": [2.13]}, "height_over_the_clean_face's_outermost_heavy_atom_ang": -1.1, "binding_energy_eV": {"r²SCAN": 228.04, "RPBE": 228.02, "PBEsol": 227.99}, "shifts": [{"from": "the substrate's own line", "eV": {"r²SCAN": 0.15, "RPBE": 0.12, "PBEsol": 0.1}, "initial-state_part_in_r²SCAN_eV": 0.19, "final-state_part_in_r²SCAN_eV": -0.04}], "in_r²SCAN": {"bader_charge_without_and_with_the_hole_e": [0.7, 0.21], "correction_for_the_hole's_images_already_included_eV": 0.0}}, {"line": "Mo 3d5/2", "atom": "Mo8", "which_is": "surface Mo bonded to 2 O and 10 Mo, and to N of the species", "atoms_like_it_with_itself": 1, "bond_lengths_ang": {"O": [2.06, 2.09], "Mo": "2.64 to 3.20", "species N": [2.17]}, "height_over_the_clean_face's_outermost_heavy_atom_ang": -1.1, "binding_energy_eV": {"r²SCAN": 228.38, "RPBE": 228.34, "PBEsol": 228.34}, "shifts": [{"from": "the substrate's own line", "eV": {"r²SCAN": 0.49, "RPBE": 0.45, "PBEsol": 0.44}, "initial-state_part_in_r²SCAN_eV": 0.56, "final-state_part_in_r²SCAN_eV": -0.07}], "in_r²SCAN": {"bader_charge_without_and_with_the_hole_e": [0.83, 0.36], "correction_for_the_hole's_images_already_included_eV": 0.0}}], "agreement_of_the_functionals": {"shifts_whose_sign_they_agree_on": 6, "shifts_whose_sign_they_disagree_on": 0, "other_shifts_within_0.1_eV_of_zero_in_one_or_more": 2, "their_mean_span": "0.12 eV, or 18% of the shifts' mean size"}, "clean_face's_top_atoms'_binding_energies_in_r²SCAN_eV": ["Mo bonded to 2 O and 10 Mo, 1.1 Å deep: 228.29", "Mo bonded to O and 10 Mo, 1.2 Å deep: 228.05", "Mo bonded to 14 Mo, 3.4 Å deep: 228.01"], "structure": {"about": "In Å, with z along the outward normal. The atoms with lines are numbered, and the rest of the species and the slab's nearest atoms follow.", "cell_ang": [[10.891, 0.0, 0.0], [-3.63, 10.268, 0.0], [0.0, 0.0, 22.0]], "atoms": ["N1 0.00 0.00 0.00", "C2 0.49 1.27 0.00", "N3 0.99 1.48 1.24", "C4 0.22 -0.57 1.24", "Mo5 1.44 -0.20 -1.80", "Mo6 3.20 -5.27 -1.90", "Mo7 0.47 2.42 -1.78", "Mo8 -1.21 -0.27 -1.78", "C 0.84 0.36 2.01", "H -0.11 -1.57 1.47", "H 1.19 0.31 3.03", "H 1.52 2.31 1.46", "H -0.68 3.41 -0.74", "O 4.66 -4.45 -0.72", "O -2.68 0.68 -0.70", "O 2.96 0.66 -0.68", "O -1.75 -1.98 -0.70", "O 2.07 3.31 -0.66", "Mo 0.60 -5.39 -1.85", "Mo -2.17 2.30 -1.86", "Mo 4.23 -4.07 -4.06", "Mo 2.31 -2.72 -1.89", "Mo 2.41 -6.64 -4.10", "Mo 2.39 1.07 -4.02", "Mo -0.31 -2.85 -1.85", "Mo 0.58 -1.50 -4.08", "Mo -0.31 1.06 -4.06", "Mo -2.14 -1.52 -4.08", "Mo 1.52 3.64 -4.08", "Mo 4.27 -0.28 -1.86", "Mo -4.03 -0.15 -1.92", "Mo 6.06 -5.41 -1.87", "Mo 3.34 2.30 -1.85", "Mo 1.49 -4.06 -4.11", "O 3.73 -1.90 -0.72", "Mo -3.14 -2.70 -1.94"]}, "run_times": ["the ground state of a slab in VASP, in PBEsol and then RPBE and then r²SCAN (81 atoms): 2,229 s on 16 vCPUs (AMD EPYC).", "a core hole of a slab in VASP, in PBEsol and then RPBE and then r²SCAN, 8 runs (81 atoms): 2,020 to 3,640 s each on 16 vCPUs (AMD EPYC, Intel Xeon)."]}